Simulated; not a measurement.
{"formula": "LaGaO3", "space_group": "R-3c", "property": "core-level shift in X-ray photoemission", "of": {"line": "Ga 2p", "reference": "gallium, in space group 64"}, "method": {"name": "r²SCAN without spin–orbit coupling, with a core electron taken out of one atom in a supercell of 80 atoms, and the valence electrons relaxed (ΔSCF). Our own script subtracts the reference crystal's result", "program": "VASP 6.6.1, with our DFT code and pydefect 0.10.1 for a charged supercell's images", "known_error": "In our tests on 16 lines of oxides with a gap, 11 shifts were 0.4 to 1.5 eV above the measured ones, by 1.1 on average, and the others, which were Ti's and those of the narrow-gap Bi₂O₂Se, were up to 0.8 below them."}, "notes": ["The hole leaves the supercell charged. The screening part includes a correction of +0.46 eV for its periodic images, with the electrons' permittivity of 4.5 to 4.7 that our DFT code gives in r²SCAN.", "Counted from the valence band's top, as the known error's measurements of such crystals are too, a shift tells as much of that top as of the atom's charge. Counted from the Fermi level, as most spectra are, the line would lie higher by up to that top's real distance from the conduction band. The top is r²SCAN's, whose error differs between kinds of state, so a small shift between two crystals with unlike tops may be the functional's.", "A positive shift is a higher binding energy than the reference's. The initial-state part is from the level's depth in the ground state, and the screening part is positive where the hole is screened less well than in the reference. Satellites, vibrations and surfaces are left out.", "The level's depth is from the crystal's own cell, and the screening part from two runs of the supercell with the same settings, with the hole and without. There the hole's atom is a species of its own, and the others may have softer PAW files.", "The reference was calculated at its measured structure.", "The remaining notes are on the crystal's structure and ground state.", "The gap in r²SCAN is typically 20 to 30% too narrow, by our tests."], "values": {"binding_energy_from_the_valence_band_top_eV": 1115.01, "binding_energy_shift_eV": -1.39, "initial_state_part_eV": -3.38, "screening_part_eV": 1.99, "counted_from": "the valence band's top", "reference_counted_from": "the Fermi level"}, "structure": {"cell": {"a": 5.531, "c": 13.351}, "sites": [["La", "6a", 0, 0, 0.25], ["Ga", "6b", 0, 0, 0], ["O", "18e", 0.4389, 0, 0.25]], "relaxed_in": "r²SCAN", "starting_structure": "a calculated one from the Materials Project"}, "ground_state": {"method": "r²SCAN", "program": "our DFT code", "energy_above_hull_meV_per_atom": 0, "magnetic_order": "none"}, "run_times": {"this_property": ["Our DFT code, r²SCAN DFPT permittivity and Born charges with their ground state (10 atoms, 80 k-points, 80-point k-mesh for the density and further k-points of its own for the field's response): 11 s on 4 vCPUs (AMD EPYC 9R45).", "pydefect, image-charge correction: 1 s on 4 vCPUs (AMD EPYC).", "Its runs, timed or not, include those on its reference."]}}